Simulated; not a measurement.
{"formula": "Pa3P4", "space_group": "I-43d", "property": "orbital make-up of the electronic states", "method": {"name": "r²SCAN, with Löwdin's projections of the states", "program": "our DFT code", "known_error": "In our tests on 61 crystals, our DFT code and VASP agreed within 0.05 eV on a centre and 1 point on a share nine times in ten, but another choice of orbitals often changes a share by 10 to 60% of itself, and typically moves a centre by 0.1 eV, or by 0.3 for an early metal's d and 0.7 for a metal's p."}, "notes": ["Our DFT code projects the states on free atoms' orbitals, made orthogonal by Löwdin's method, and our own script averages over energy, so counts and shares are approximate.", "A shell's centre is the mean energy of the middle 80% of its filled states, over all its element's atoms, and its marks are the means around their 10% and 90% points. Its count includes its share of the bonds, so a formally empty shell has one too.", "Energies are from the Fermi level, and states are counted down to −12 eV, or −17 for Pa 6d and P 3p. A shell may have gaps between its marks, so its centre is a mean and needn't be a level. Weight in a distant band can pull a mark far out, and the centre too.", "In reality the 5f states of Pa are much changed by spin–orbit coupling and by correlation, which are left out, so their figures are only a rough guide.", "Densities of states are of both spins, and are converged to about 5%, except beside narrow peaks and in dips. Those at the Fermi level are averaged over about 0.1 eV, so beside a steep edge they take in its tail.", "The rest of the states lies in shells that aren't named, such as most elements' outer s, or in no orbital, as between the atoms. Most metals' empty p shells aren't projected on, so their neighbours' counts and shares take in part of that weight.", "The d shell of Pa is wide enough to take in part of the neighbours' states, so its weight in the filled states and at the Fermi level can be too high.", "The remaining notes are on the crystal's structure and ground state.", "Few compounds of Pa have been made, so a missing competing phase is likelier than usual.", "DFT can miss strong correlation in the 5f bands of protactinium, so the real states at the Fermi level may be quite different."], "values": {"filled_shells": {"Pa 6d": {"electrons_per_atom": 3.0, "centre_eV": null, "lower_mark_eV": null, "upper_mark_eV": -1.0}, "Pa 5f": {"electrons_per_atom": 1.7, "centre_eV": -1.51, "lower_mark_eV": -4.5, "upper_mark_eV": -0.1}, "P 3p": {"electrons_per_atom": 3.3, "centre_eV": -3.22, "lower_mark_eV": -5.1, "upper_mark_eV": -1.6}}, "states_at_the_fermi_level_per_eV_per_atom": 1.37, "mean_states_per_eV_per_atom_in_ranges_from_the_fermi_level": {"−1.5 to 0 eV": 0.46, "−0.3 to 0 eV": 1.1, "0 to 0.3 eV": 1.55, "0 to 1.5 eV": 3.13}, "shares_at_the_fermi_level_percent": {"Pa 5f": 73, "Pa 6d": 20, "P 3p": 4, "the rest": 3}, "states_at_the_fermi_level_per_eV_per_atom_of_its_element": {"Pa 6d": 0.64, "Pa 5f": 2.32, "P 3p": 0.1}}, "structure": {"cell": {"a": 8.293}, "sites": [["Pa", "12a", 0.375, 0, 0.25], ["P", "16c", 0.0788, 0.0788, 0.0788]], "relaxed_in": "r²SCAN", "starting_structure": "a measured one from the Crystallography Open Database"}, "ground_state": {"method": "r²SCAN", "program": "our DFT code", "energy_above_hull_meV_per_atom": 0, "magnetic_order": "none"}, "notes_on_the_results": {"notes": ["Part of Pa 6d lies far down, among the s bands, which pull its lower mark down to −10.4 eV, and can pull its centre too, which comes out at −4.14 eV, so neither is given as a value.", "Within 1.5 eV of the Fermi level the density of states, per eV and atom and averaged over about 0.1 eV, is highest (5.49) at +1.20 eV. It stays above half of that from +0.78 to +1.43 eV. Unaveraged, it is under 0.002, as in a gap or a very light band, from about −1.14 to −0.79 eV."]}, "run_times": {"this_property": ["Our DFT code, r²SCAN single point with density of states (14 atoms, 6×6×6 k-mesh, 11×11×11 k-mesh for the density of states): 24 s on 16 vCPUs (AMD EPYC)."]}}